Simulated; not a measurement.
{"formula": "BaIrO3", "space_group": "Pm-3m", "property": "relaxed structure and ground state", "method": {"name": "LDA", "program": "dft", "in_general": "The crystal is relaxed with density functional theory in a plane-wave PAW code, using LDA, the local density approximation, with spin. DFT starts from a learned potential's guess (PET-MAD or PET-OMat) where that lies near the starting structure, and from the starting structure too where the guess goes far. A few collinear magnetic orders are tried wherever a moment survives, and the relaxation keeps the starting symmetry unless such an order lowers it. All this is at 0 K, for perfectly ordered crystals, without zero-point energy, spin–orbit coupling, a Hubbard U or long-range dispersion forces.", "caveats": ["Its PAW files were made for PBE, and in tests two programs' LDA formation energies typically differed by 0.01 eV per atom, and by 0.02 in oxides."]}, "structure": {"cell": {"a": 3.961}, "sites": [["Ba", "1a", 0, 0, 0], ["Ir", "1b", 0.5, 0.5, 0.5], ["O", "3c", 0, 0.5, 0.5]], "relaxed_in": "LDA", "starting_structure": "a calculated one from the Materials Project", "before_relaxation": {"space_group": "Pm-3m", "cell": {"a": 4.077}, "sites": [["Ba", "1a", 0, 0, 0], ["Ir", "1b", 0.5, 0.5, 0.5], ["O", "3c", 0, 0.5, 0.5]]}}, "values": {"volume_Å3_per_atom": 12.43, "density_g_per_cm3": 10.09, "formation_energy_eV_per_atom": -1.873, "band_gap_eV": 0.0, "magnetic_order": "none"}, "notes_on_the_results": {"notes": ["Relaxed BaIrO₃: space group Pm-3m, 5 atoms in the primitive cell, 12.43 Å³ per atom, 10.09 g/cm³", "Neighbours: Ba has 12 O at 2.80 Å [BaO₁₂ cuboctahedron]. Ir has 6 O at 1.98 Å [IrO₆ octahedron]. O has 2 Ir at 1.98 Å (180° apart) and 4 Ba at 2.80 Å. The shortest Ba–Ir distance is 3.43 Å, Ba–Ba 3.96 Å and Ir–Ir 3.96 Å.", "Formation energy: −1.873 eV per atom, from bcc Ba (space group Im-3m), fcc Ir (space group Fm-3m) and O₂ molecules.", "Magnetism: no moments. No lower state came from starting with parallel or opposed spins.", "Band gap (LDA): none, so it is a metal. The density of states at the Fermi level, averaged over about 0.1 eV, is 0.71 per eV per atom."]}, "run_times": {"this_calculation": ["The learned potential PET-MAD, first guess at the structure, which DFT may not use (5 atoms): 11 s on 4 vCPUs (AMD EPYC).", "LDA single point, 11 runs: from 3 s (5 atoms, 250 k-points, spin-polarised, light settings) to 9 s (10 atoms, 250 k-points, spin-polarised, light settings) on 4 vCPUs, summing to 65 s.", "LDA relaxation (5 atoms, 686 k-points, 4 steps): 7 s on 4 vCPUs (Intel Xeon).", "LDA single point with band energies (5 atoms, 686 k-points, bands at 140 k-points): 9 s on 4 vCPUs (Intel Xeon).", "Together these used 6.1 vCPU-minutes."]}}